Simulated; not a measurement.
{"material": "amorphous SiO₂/largely crystalline HfO₂ with an oxide layer of 75% Zr and 25% Na", "family": "dipole layers between amorphous silica and largely crystalline hafnia", "design": {"dopant": "Zr", "codopant": "Na", "share": 25}, "added_cations_1e14_per_cm2": {"Na": 1.81, "Zr": 5.44}, "method": "Learned potentials made this structure. NEP89 quenched the two films, and PET-MAD relaxed them, and then, with every mass set to 25 u, melted the middle of the stack at 5000 K, held it at 3200 K for 4.5 ps, cooled it to 1400 K in 9 ps and then to 100 K, and relaxed it. r²SCAN at 500 eV (PAW, Γ point, dipole correction) then relaxed it for up to 12 steps, towards 0.12 eV/Å. Atoms tagged 0 stayed where the potentials put them, and those tagged 2 moved as one body. The undoped stacks' and crystalline oxides' values were calculated beforehand in the DFT code, with the same PAW files. A threshold shift is the vacuum step of a blank, which is the same stack with a layer of HfO₂, less this stack's.", "check_against_measurements": "This method missed its check: for six elements, differences between mean shifts were 0.32 V off, where 0.25 was allowed and predicting no change gives 0.44. That supports a large change's direction, and not its size. The other quantities are unchecked. No measured shift was compared for Na. No measured shift was compared for Zr.", "limits": "There is no silicon channel, gate metal or fixed charge, and the layer was put at the interface by hand. The potentials have no explicit long-range electrostatics. PET-MAD's energies favour large dipoles more than r²SCAN's do, so it probably exaggerates differences between layers. The slab's free faces can set its gap. The melt's height is fixed by an assumed volume for each oxide, which the added thickness mostly repeats.", "note": "This is one small glass. Its step scatters from glass to glass by 0.6 to 1.2 V, depending on the layer, so only the mean of many is a prediction. A state's shares are as the DFT code divides it among the atoms, and another division would give other shares.", "zero_of_the_shifts": "The blank only adds HfO₂ to HfO₂, which should shift nothing, yet its vacuum step lies 0.26 ± 0.05 V from that of the stack with no layer, for an unknown cause. So the zero of these shifts is unsure by about that much, and those from the blank were mostly more negative than the measured ones.", "threshold_shift_of_all_cells_V": {"mean": -0.462, "standard_error": 0.076, "cells": 128, "mean_from_the_stack_with_no_layer": -0.198}, "r2SCAN": {"vacuum_step_hafnia_less_silica_eV": -0.082, "slab_gap_eV": 4.175, "highest_filled_state_shares": {"O": 0.95, "Si": 0.0, "Hf": 0.05, "Na": 0.0, "Zr": 0.0}, "lowest_empty_state_shares": {"O": 0.64, "Si": 0.24, "Hf": 0.03, "Na": 0.02, "Zr": 0.07}, "threshold_shift_V": -1.709, "largest_force_left_eV_per_angstrom": 0.096, "dopants": {"Na": {"effective_coordination_number": 5.22, "oxygen_bond_angstrom": 2.474, "share_of_its_oxygens_on_Si": 0.9, "share_of_its_oxygens_on_Hf": 0.2}, "Zr": {"effective_coordination_number": 5.56, "oxygen_bond_angstrom": 2.094, "share_of_its_oxygens_on_Si": 0.52, "share_of_its_oxygens_on_Hf": 0.59}}, "Si_O_Si_bridges": 40, "oxygens_on_one_Si": 17, "O_O_bonds": 0}, "structure_from_the_learned_potentials": {"cell_angstrom": [10.5, 10.5, 29.0], "elements": "O O Si O Si O Si O O O O Si O Si O O Si O O O O O O Si O O O O Si O O O Si Si Si O O Si O O Si O Si O O Si Si O O Si O Si Si O Si Si O O O O O O O O O O O Si O O Si Si Hf O O Hf O Hf Hf O O O O O O Hf O Hf O O O O O Hf Hf O Hf Hf O O Hf Hf O O Hf Hf Hf O O Hf O Hf O O O O O O Hf Hf O O O Hf O Hf O O O O O O O O O O O O Hf O O O Hf Hf O O Na O O O O Zr Zr Zr O O O Zr O Zr O O Na O Zr", "tags": "111000110001001010101111110011110111101001001100010100001011100110110101222222112212222211212222122111211211212111222212121211211121111121121121111111111111111111111", "positions_angstrom": [[7.85, 3.384, 10.296], [3.098, 5.748, 9.914], [0.269, 6.287, 10.922], [10.055, 2.446, 9.005], [4.059, 4.326, 6.055], [10.076, 6.903, 7.847], [3.003, 6.719, 11.23], [0.236, 0.291, 16.174], [9.13, 8.247, 5.968], [6.52, 6.773, 7.81], [8.006, 0.011, 5.9], [4.371, 9.227, 10.702], [5.602, 4.932, 5.989], [1.937, 6.441, 5.747], [0.877, 7.32, 9.8], [5.473, 0.71, 6.638], [5.558, 5.914, 12.846], [7.048, 4.171, 8.042], [6.901, 6.302, 11.988], [9.766, 10.467, 7.753], [9.064, 0.477, 10.293], [5.506, 8.408, 9.851], [4.011, 0.224, 10.113], [3.97, 1.639, 9.322], [5.592, 2.098, 9.364], [9.516, 6.847, 11.762], [3.003, 5.303, 5.209], [2.064, 6.485, 7.372], [9.738, 0.947, 11.769], [8.496, 0.861, 12.803], [10.251, 4.855, 10.277], [4.225, 6.66, 12.27], [3.913, 1.186, 6.482], [8.004, 7.387, 11.513], [6.477, 3.518, 9.386], [4.971, 9.576, 12.171], [1.583, 6.236, 11.898], [9.46, 9.825, 6.263], [5.309, 4.598, 9.711], [7.665, 1.368, 8.095], [1.809, 9.397, 6.004], [7.971, 7.611, 9.881], [6.841, 5.403, 6.986], [6.835, 9.361, 8.014], [7.74, 8.763, 12.277], [9.535, 3.407, 10.255], [6.793, 7.977, 8.869], [0.389, 10.054, 5.479], [3.007, 0.001, 5.772], [4.595, 10.304, 13.616], [3.948, 2.685, 5.763], [3.76, 4.487, 9.188], [1.074, 7.456, 8.208], [0.328, 6.162, 5.442], [9.141, 1.09, 8.769], [9.542, 6.713, 6.32], [7.927, 4.89, 16.023], [3.537, 4.511, 7.536], [3.228, 3.03, 9.769], [3.044, 5.866, 17.242], [9.979, 2.588, 11.591], [3.166, 1.264, 7.927], [1.465, 8.93, 7.567], [1.131, 1.951, 14.288], [3.061, 8.293, 10.765], [2.218, 7.992, 5.242], [0.521, 0.167, 12.309], [9.396, 1.034, 16.75], [8.254, 5.712, 6.207], [2.896, 3.821, 14.795], [6.946, 0.243, 7.144], [1.309, 3.424, 14.908], [9.799, 8.751, 23.354], [2.796, 2.254, 21.785], [8.044, 4.658, 23.78], [8.048, 0.844, 22.265], [9.794, 2.256, 21.782], [4.546, 0.844, 22.268], [3.232, 3.716, 17.059], [6.093, 1.128, 17.274], [2.796, 7.501, 21.768], [1.047, 9.896, 23.786], [6.107, 9.803, 18.889], [8.05, 9.9, 23.786], [9.798, 4.974, 21.966], [6.298, 8.752, 23.358], [6.296, 10.228, 21.976], [1.049, 6.089, 22.248], [0.108, 4.468, 14.593], [7.868, 6.316, 20.022], [4.544, 9.899, 23.791], [1.088, 0.909, 20.12], [9.802, 7.502, 21.766], [2.798, 3.507, 23.366], [6.297, 3.51, 23.362], [8.045, 2.214, 23.737], [2.88, 6.118, 19.362], [9.796, 3.508, 23.364], [9.799, 10.228, 21.97], [5.974, 5.46, 17.797], [6.172, 1.393, 19.301], [9.85, 4.637, 16.585], [4.549, 2.212, 23.742], [4.397, 0.842, 20.173], [6.764, 8.142, 19.771], [1.048, 0.843, 22.264], [3.196, 7.812, 16.78], [8.524, 8.82, 20.053], [1.047, 7.453, 23.724], [9.849, 10.285, 19.478], [1.048, 4.652, 23.782], [6.67, 9.638, 16.869], [3.053, 7.997, 18.658], [4.994, 3.13, 19.398], [6.297, 4.975, 21.96], [8.05, 7.459, 23.719], [6.293, 2.254, 21.781], [2.799, 4.972, 21.968], [2.877, 2.045, 19.612], [8.048, 6.092, 22.246], [5.122, 8.247, 16.461], [4.549, 4.656, 23.782], [7.265, 7.769, 17.866], [2.797, 8.75, 23.356], [7.422, 3.03, 18.45], [9.187, 2.99, 19.696], [1.043, 2.209, 23.739], [6.762, 2.786, 14.331], [0.991, 6.26, 20.083], [4.747, 6.032, 20.133], [6.299, 7.505, 21.767], [3.138, 9.858, 14.174], [0.133, 8.629, 18.599], [7.892, 3.916, 20.684], [5.04, 3.446, 16.13], [2.598, 4.057, 19.063], [4.551, 7.458, 23.719], [7.882, 8.326, 15.575], [9.755, 6.857, 19.273], [2.797, 10.226, 21.972], [8.125, 1.02, 20.128], [1.52, 8.499, 15.928], [4.548, 6.091, 22.247], [6.322, 4.611, 19.582], [9.954, 9.218, 14.378], [3.083, 1.853, 17.687], [8.859, 3.234, 13.616], [5.228, 4.358, 12.57], [1.215, 3.562, 16.577], [8.031, 0.649, 15.701], [8.786, 10.042, 17.589], [7.999, 9.753, 13.998], [4.823, 3.154, 14.05], [6.644, 6.497, 16.282], [9.867, 1.524, 18.299], [4.472, 1.386, 13.271], [9.806, 4.63, 18.662], [7.009, 2.725, 16.275], [5.75, 6.179, 14.432], [10.044, 8.615, 16.444], [9.171, 2.648, 16.262], [5.92, 10.028, 14.55], [6.789, 0.491, 11.138], [9.914, 6.661, 17.13], [1.164, 10.435, 14.28]]}, "structure_after_r2SCAN": {"cell_angstrom": [10.5, 10.5, 29.0], "elements": "O O Si O Si O Si O O O O Si O Si O O Si O O O O O O Si O O O O Si O O O Si Si Si O O Si O O Si O Si O O Si Si O O Si O Si Si O Si Si O O O O O O O O O O O Si O O Si Si Hf O O Hf O Hf Hf O O O O O O Hf O Hf O O O O O Hf Hf O Hf Hf O O Hf Hf O O Hf Hf Hf O O Hf O Hf O O O O O O Hf Hf O O O Hf O Hf O O O O O O O O O O O O Hf O O O Hf Hf O O Na O O O O Zr Zr Zr O O O Zr O Zr O O Na O Zr", "tags": "111000110001001010101111110011110111101001001100010100001011100110110101222222112212222211212222122111211211212111222212121211211121111121121121111111111111111111111", "positions_angstrom": [[7.849, 3.378, 10.293], [3.066, 5.722, 9.89], [0.271, 6.273, 10.927], [10.055, 2.446, 9.005], [4.059, 4.326, 6.055], [10.076, 6.903, 7.847], [3.003, 6.689, 11.207], [0.206, 0.121, 16.1], [9.13, 8.247, 5.968], [6.52, 6.773, 7.81], [8.006, 0.011, 5.9], [4.374, 9.194, 10.679], [5.602, 4.932, 5.989], [1.937, 6.441, 5.747], [0.867, 7.306, 9.796], [5.473, 0.71, 6.638], [5.564, 5.781, 12.747], [7.048, 4.171, 8.042], [6.909, 6.223, 11.918], [9.766, 10.467, 7.753], [9.04, 0.454, 10.273], [5.498, 8.374, 9.827], [4.034, 0.201, 10.092], [3.976, 1.626, 9.324], [5.588, 2.104, 9.348], [9.511, 6.835, 11.752], [3.003, 5.303, 5.209], [2.064, 6.485, 7.372], [9.732, 0.883, 11.746], [8.502, 0.784, 12.789], [10.263, 4.829, 10.3], [4.245, 6.587, 12.217], [3.913, 1.186, 6.482], [7.994, 7.339, 11.471], [6.476, 3.523, 9.388], [4.959, 9.514, 12.147], [1.588, 6.229, 11.894], [9.46, 9.825, 6.263], [5.303, 4.602, 9.689], [7.665, 1.368, 8.095], [1.809, 9.397, 6.004], [7.983, 7.574, 9.845], [6.841, 5.403, 6.986], [6.835, 9.361, 8.014], [7.683, 8.719, 12.2], [9.538, 3.384, 10.272], [6.793, 7.977, 8.869], [0.389, 10.054, 5.479], [3.007, 0.001, 5.772], [4.562, 10.21, 13.599], [3.948, 2.685, 5.763], [3.755, 4.466, 9.186], [1.074, 7.456, 8.208], [0.328, 6.162, 5.442], [9.141, 1.09, 8.769], [9.542, 6.713, 6.32], [7.885, 4.698, 15.955], [3.537, 4.511, 7.536], [3.228, 3.011, 9.772], [2.97, 5.691, 17.15], [9.969, 2.53, 11.587], [3.166, 1.264, 7.927], [1.465, 8.93, 7.567], [1.074, 1.812, 14.219], [3.064, 8.259, 10.73], [2.218, 7.992, 5.242], [0.509, 0.072, 12.242], [9.365, 0.868, 16.668], [8.254, 5.712, 6.207], [2.857, 3.693, 14.686], [6.946, 0.243, 7.144], [1.276, 3.294, 14.81], [9.724, 8.485, 23.234], [2.72, 1.988, 21.666], [7.969, 4.392, 23.661], [7.972, 0.578, 22.146], [9.718, 1.99, 21.663], [4.471, 0.578, 22.149], [3.181, 3.533, 16.986], [6.031, 0.929, 17.181], [2.72, 7.236, 21.649], [0.972, 9.63, 23.666], [6.067, 9.585, 18.796], [7.975, 9.634, 23.667], [9.722, 4.708, 21.846], [6.222, 8.486, 23.238], [6.22, 9.962, 21.857], [0.974, 5.823, 22.129], [0.067, 4.329, 14.502], [7.782, 6.076, 19.908], [4.468, 9.633, 23.672], [1.018, 0.676, 20.008], [9.727, 7.236, 21.646], [2.722, 3.241, 23.247], [6.221, 3.244, 23.242], [7.97, 1.948, 23.618], [2.808, 5.941, 19.267], [9.72, 3.242, 23.245], [9.723, 9.962, 21.85], [5.92, 5.252, 17.705], [6.114, 1.162, 19.211], [9.805, 4.467, 16.502], [4.473, 1.946, 23.622], [4.329, 0.599, 20.051], [6.701, 7.914, 19.672], [0.972, 0.577, 22.145], [3.146, 7.629, 16.688], [8.469, 8.567, 19.943], [0.972, 7.187, 23.605], [9.782, 10.072, 19.374], [0.972, 4.386, 23.662], [6.61, 9.443, 16.78], [3.014, 7.819, 18.564], [4.925, 2.898, 19.3], [6.222, 4.709, 21.841], [7.975, 7.194, 23.6], [6.217, 1.988, 21.662], [2.724, 4.706, 21.848], [2.825, 1.822, 19.497], [7.972, 5.826, 22.127], [5.081, 8.031, 16.372], [4.473, 4.39, 23.663], [7.24, 7.568, 17.765], [2.722, 8.484, 23.237], [7.361, 2.812, 18.365], [9.139, 2.781, 19.625], [0.968, 1.943, 23.619], [6.726, 2.65, 14.258], [0.913, 6.044, 19.963], [4.674, 5.79, 20.019], [6.224, 7.239, 21.648], [3.117, 9.73, 14.148], [0.069, 8.423, 18.502], [7.818, 3.669, 20.598], [4.992, 3.272, 16.051], [2.561, 3.855, 18.973], [4.475, 7.193, 23.6], [7.836, 8.172, 15.473], [9.673, 6.655, 19.187], [2.722, 9.961, 21.853], [8.061, 0.78, 20.016], [1.463, 8.315, 15.839], [4.472, 5.825, 22.128], [6.253, 4.381, 19.495], [9.908, 9.094, 14.292], [3.014, 1.659, 17.569], [8.838, 3.063, 13.626], [5.227, 4.236, 12.423], [1.18, 3.416, 16.477], [7.996, 0.503, 15.628], [8.741, 9.856, 17.487], [7.972, 9.642, 13.955], [4.809, 3.08, 13.972], [6.612, 6.299, 16.218], [9.813, 1.342, 18.216], [4.44, 1.29, 13.238], [9.724, 4.426, 18.574], [6.955, 2.544, 16.216], [5.739, 5.954, 14.343], [10.0, 8.426, 16.361], [9.129, 2.479, 16.179], [5.878, 9.909, 14.527], [6.732, 0.578, 11.236], [9.859, 6.472, 17.026], [1.131, 10.298, 14.227]]}, "run_times": ["melt and quench of 2 cells with the learned potential PET-MAD, 64 runs (165 atoms): 2,110 to 6,546 s each on 4 vCPUs (AMD EPYC, Intel Xeon).", "r²SCAN relaxation, 128 runs (165 atoms): 109 to 1,124 s each on 16 vCPUs (AMD EPYC, Intel Xeon).", "HSE06 single point, 4 runs (165 atoms): 453 to 757 s each on 16 vCPUs (AMD EPYC)."]}